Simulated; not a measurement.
{"formula": "Fe19GaN5", "space_group": "P4/m", "property": "relaxed structure and formation energy", "method": {"name": "r²SCAN", "program": "dft", "known_error": "On magnetic metals in our tests, it missed measured formation enthalpies by 0.08 eV per atom and volumes by 2% on average. Its competing phases and elements may have used any of our builds. Put on one zero, their energies agreed within 0.13 meV per atom in nine of ten, but about one magnetic run in fifty ended in another state."}, "notes": ["A learned potential took the relaxation's first steps, and DFT finished it. No distortion of lower symmetry was looked for, except any that an order of spins or orbitals brings, so the crystal may be unstable against one.", "The hull is built from a list of measured and predicted phases of these elements, in the same method. Most of those were relaxed by a learned potential and then loosely by DFT, which in a few left the potential's cell as it was.", "In our tests the cohesive energies of 22 transition metals missed by 0.4 eV per atom on average, and a compound carries its elements' errors in proportion.", "The states at the Fermi level are averaged over about 0.1 eV.", "A label such as Fe1 counts that element's sites, in the structure's order.", "r²SCAN can give a metal moments that are too large, or that the real one lacks, and can choose the wrong order."], "structure": {"cell": {"a": 8.48, "c": 3.802}, "sites": [["Fe", "1a", 0, 0, 0], ["Fe", "2f", 0, 0.5, 0.5], ["Fe", "4j", 0.0978, 0.3008, 0], ["Fe", "4j", 0.2005, 0.6006, 0], ["Fe", "4k", 0.1024, 0.8011, 0.5], ["Fe", "4k", 0.2998, 0.4, 0.5], ["Ga", "1c", 0.5, 0.5, 0], ["N", "1b", 0, 0, 0.5], ["N", "4k", 0.1999, 0.6, 0.5]], "relaxed_in": "r²SCAN", "before_relaxation": {"source": "a calculated one from the Alexandria database", "space_group": "P4/m", "cell": {"a": 8.469, "c": 3.799}, "sites": [["Fe", "1a", 0, 0, 0], ["Fe", "2f", 0, 0.5, 0.5], ["Fe", "4j", 0.095, 0.2995, 0], ["Fe", "4j", 0.2017, 0.5996, 0], ["Fe", "4k", 0.1044, 0.8022, 0.5], ["Fe", "4k", 0.2994, 0.4002, 0.5], ["Ga", "1c", 0.5, 0.5, 0], ["N", "1b", 0, 0, 0.5], ["N", "4k", 0.1997, 0.6004, 0.5]]}}, "values": {"formation_energy_eV_per_atom": -0.063, "energy_above_hull_meV_per_atom": 58, "cohesive_energy_eV_per_atom": 4.68, "band_gap_eV": 0.0, "states_at_fermi_level_per_eV_per_atom": 0.53, "unenhanced_sommerfeld_coefficient_mJ_per_K2_per_mol_of_atoms": 1.24, "density_g_per_cm3": 7.29, "volume_Å3_per_atom": 10.94, "magnetic_order": "ferromagnetic", "kind_of_order_is_decided_in_this_method": true, "net_moment_μB_per_formula_unit": 50.43, "dimensions_of_bonding": 3, "is_polar": false, "nearest_neighbours_Å": {"Fe–N": 1.9, "Fe–Fe": 2.66, "Fe–Ga": 2.68}, "neighbours": {"Fe1, Fe2 and Fe5": "2 N at 1.90 Å (179 to 180° apart) and 12 Fe at 2.66 to 2.70 Å", "Fe3": "12 Fe at 2.66 to 2.70 Å [cuboctahedron]", "Fe4": "2 N at 1.90 Å (180° apart), 11 Fe at 2.66 to 2.70 Å and 1 Ga at 2.68 Å", "Fe6": "2 N at 1.90 Å (180° apart), 10 Fe (1 at 2.66, 5 at 2.68 and 4 at 2.69 Å) and 2 Ga at 2.69 Å", "Ga": "12 Fe (4 at 2.68 and 8 at 2.69 Å) [cuboctahedron]", "N1 and N2": "6 Fe at 1.90 Å [NFe₆ octahedron]"}, "shortest_distances_of_other_pairs_Å": {"Ga–Ga": 3.8}, "lowest_mixture_of_other_formulas": [{"formula": "Fe8N", "space_group": "I4/mmm", "share_of_atoms": 0.771, "formation_energy_eV_per_atom": -0.06, "structure_is_from": "the Materials Project"}, {"formula": "FeN", "space_group": "F-43m", "share_of_atoms": 0.149, "formation_energy_eV_per_atom": -0.15, "structure_is_from": "the Materials Project"}, {"formula": "GaN", "space_group": "P6_3mc", "share_of_atoms": 0.08, "formation_energy_eV_per_atom": -0.653, "structure_is_from": "the Materials Project"}], "energy_above_that_mixture_meV_per_atom": 58}, "notes_on_the_results": {"notes": ["The formation energy is relative to ferromagnetic bcc Fe, α-Ga and N₂ molecules.", "No other structure of this formula was found to lie lower."]}, "run_times": {"relaxation_and_ground_state": ["The learned potential PET-OMat, first guess at the structure, which DFT may not use (25 atoms): 16 s on 4 vCPUs (AMD EPYC).", "r²SCAN single point, 3 runs (25 atoms): from 34 s (108 k-points, light settings) to 56 s (32 k-points, spin-polarised) on 4 vCPUs (Intel Xeon), summing to 2.1 min.", "r²SCAN single point, 60 runs (spin-polarised): from 8 s (25 atoms, 108 k-points, light settings) to 2.1 min (50 atoms, 48 k-points, light settings) on 16 vCPUs, summing to 36 min.", "r²SCAN relaxation, 6 runs (spin-polarised): from 37 s (25 atoms, 160 k-points, 7 steps) to 2.9 min (50 atoms, 96 k-points, 9 steps) on 16 vCPUs, summing to 9.9 min.", "r²SCAN single point, 2 runs (25 atoms, 108 k-points, spin-polarised, light settings): 56 s to 2.3 min each on 16 vCPUs (Intel Xeon).", "r²SCAN single point with band energies (25 atoms, 324 k-points, bands at 118 k-points, spin-polarised): 86 s on 16 vCPUs (Intel Xeon).", "Together these used 14 vCPU-hours."]}}